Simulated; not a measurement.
{"formula": "BaMgO2", "space_group": "P4/nmm", "property": "phonon spectrum", "method": {"name": "harmonic phonons by finite displacements in r²SCAN", "program": "Our DFT code for the forces and phonopy 4.13 for the interpolation, with our own scripts for the force constants and sums", "known_error": "In our tests of r²SCAN, 11 of 136 crystals with a measured structure had an imaginary mode, and in 7 crystals whose lowest mode was at 20i to 73i cm⁻¹, VASP's lay within 9 cm⁻¹ of it."}, "notes": ["The LO–TO splitting is from Born charges and ε∞ found by perturbation theory in our DFT code with r²SCAN.", "The optical frequencies at Γ are without the shift of the longitudinal modes.", "The zone's boundary is listed only where a wave doubles the cell.", "A negative frequency is an imaginary one.", "Wavevectors q are in the reciprocal axes of the conventional cell.", "The remaining notes are on the crystal's structure and ground state.", "The gap in r²SCAN is typically 20 to 30% too narrow, by our tests."], "caution": "Some of these results are doubtful; see the notes after them.", "values": {"has_imaginary_modes": true, "most_imaginary_frequency_cm-1": -21, "most_imaginary_at": "q = (1/8, 1/8, 0)", "highest_frequency_cm-1": 600, "optical_frequencies_at_gamma_cm-1": [82, 82, 122, 122, 132, 140, 159, 199, 199, 217, 217, 320, 351, 351, 425, 439, 439, 478, 482, 550, 550], "highest_longitudinal_frequency_at_gamma_cm-1": 582, "frequencies_at_zone_boundary_cm-1": {"Z": [52, 52, 61, 61, 104, 117, 121, 121, 160, 188, 188, 194, 226, 226, 342, 351, 351, 421, 439, 439, 539, 550, 550, 564], "M": [64, 64, 91, 91, 122, 122, 140, 140, 233, 233, 285, 285, 309, 309, 312, 312, 327, 327, 434, 434, 459, 459, 584, 584], "R": [73, 73, 79, 79, 134, 134, 159, 159, 232, 232, 307, 307, 332, 332, 343, 343, 376, 376, 456, 456, 494, 494, 558, 558], "X": [73, 73, 87, 87, 131, 131, 158, 158, 233, 233, 306, 306, 308, 308, 344, 344, 416, 416, 445, 445, 494, 494, 549, 549], "A": [98, 98, 101, 101, 117, 117, 161, 161, 200, 200, 291, 291, 306, 306, 309, 309, 314, 314, 444, 444, 458, 458, 584, 584]}, "dispersion_cm-1": {"(ζ, 0, 0)": {"ζ = 0": [0, 0, 0, 82, 82, 122, 132, 140, 155, 159, 199, 199, 217, 296, 320, 351, 351, 425, 439, 478, 482, 550, 550, 582], "ζ = 1/8*": [29, 41, 47, 81, 89, 133, 133, 137, 163, 180, 207, 220, 227, 306, 324, 348, 360, 426, 443, 474, 476, 546, 546, 583], "ζ = 1/4": [55, 60, 79, 82, 106, 121, 139, 173, 175, 223, 233, 253, 258, 316, 340, 346, 377, 431, 454, 460, 466, 534, 537, 581], "ζ = 3/8*": [68, 73, 76, 97, 119, 126, 146, 171, 212, 235, 281, 289, 291, 318, 326, 376, 381, 437, 442, 455, 472, 516, 534, 569], "ζ = 1/2": [73, 73, 87, 87, 131, 131, 158, 158, 233, 233, 306, 306, 308, 308, 344, 344, 416, 416, 445, 445, 494, 494, 549, 549]}, "(ζ, ζ, 0)": {"ζ = 0": [0, 0, 0, 82, 82, 122, 132, 140, 155, 159, 199, 199, 217, 296, 320, 351, 351, 425, 439, 478, 482, 550, 550, 582], "ζ = 1/8": [-21, 40, 80, 88, 90, 122, 131, 135, 180, 202, 207, 230, 237, 314, 331, 348, 367, 427, 429, 469, 471, 529, 555, 590], "ζ = 1/4": [25, 67, 96, 102, 105, 127, 131, 143, 218, 222, 257, 266, 276, 311, 338, 374, 402, 405, 429, 434, 455, 465, 567, 599], "ζ = 3/8*": [55, 82, 92, 94, 117, 123, 138, 156, 232, 261, 263, 267, 278, 320, 322, 361, 369, 374, 422, 433, 443, 446, 579, 592], "ζ = 1/2": [64, 64, 91, 91, 122, 122, 140, 140, 233, 233, 285, 285, 309, 309, 312, 312, 327, 327, 434, 434, 459, 459, 584, 584]}, "(0, 0, ζ)": {"ζ = 0": [0, 0, 0, 82, 82, 122, 122, 140, 159, 199, 199, 217, 217, 220, 320, 351, 351, 439, 439, 476, 478, 550, 550, 580], "ζ = 1/8*": [15, 15, 30, 80, 80, 122, 122, 140, 159, 197, 197, 216, 219, 219, 323, 351, 351, 439, 439, 457, 497, 550, 550, 579], "ζ = 1/4*": [29, 29, 59, 76, 76, 122, 122, 137, 160, 193, 193, 206, 222, 222, 331, 351, 351, 439, 439, 439, 516, 550, 550, 574], "ζ = 3/8*": [43, 43, 68, 68, 86, 121, 121, 129, 160, 190, 190, 198, 225, 225, 339, 351, 351, 426, 439, 439, 531, 550, 550, 568], "ζ = 1/2": [52, 52, 61, 61, 104, 117, 121, 121, 160, 188, 188, 194, 226, 226, 342, 351, 351, 421, 439, 439, 539, 550, 550, 564]}}, "density_of_states": {"bin_width_cm-1": 40, "percent_of_modes": [1, 8, 11, 14, 2, 8, 6, 9, 9, 6, 8, 8, 3, 3, 6, 0], "percent_imaginary": "<0.1"}, "mean_frequency_cm-1": null, "zero_point_energy_meV_per_atom": null, "vibrational_entropy_J_per_K_mol_atoms": null, "isochoric_heat_capacity_J_per_K_mol_atoms": null}, "structure": {"origin_choice": 2, "cell": {"a": 3.935, "c": 7.799}, "sites": [["Ba", "2c", 0.25, 0.25, 0.3227], ["Mg", "2c", 0.25, 0.25, 0.921], ["O", "2a", 0.75, 0.25, 0], ["O", "2c", 0.25, 0.25, 0.6609]], "relaxed_in": "r²SCAN", "starting_structure": "a calculated one from the Alexandria database"}, "ground_state": {"method": "r²SCAN", "program": "our DFT code", "energy_above_hull_meV_per_atom": 35, "magnetic_order": "none"}, "notes_on_the_results": {"notes": ["The force constants are from frozen waves at 12 distinct wavevectors, on a superlattice that is at least 15 Å across. One more wave was calculated, where the interpolation was imaginary.", "There are imaginary modes at 1 of the 13 wavevectors that were calculated. The lowest calculated mode is 21i cm⁻¹ at q = (1/8, 1/8, 0). It has 63% of its kinetic energy on Ba, 26% on O and 12% on Mg, and moves the atoms mostly perpendicular to c. O moves furthest. So the crystal would probably distort at 0 K, unless zero-point motion prevents it. Heat can make such a structure stable, which harmonic phonons can't show.", "The sums over the modes don't count as values, since they need every mode to be real. With every imaginary mode taken as a real one of the same size, the sums over the zone give a mean frequency of 286 cm⁻¹, a zero-point energy of 53.1 meV per atom, and at 298 K an entropy of 24.3 and a heat capacity of 20.8 J/(K·mol of atoms).", "The dispersion's lines are in the reciprocal axes of the conventional cell, and run from Γ up to the wave that doubles the primitive cell. A point with * is interpolated, which is least sure for the lowest branches, and can make a real mode imaginary. At ζ = 0 the longitudinal modes have their shift for that direction. Here the interpolation may well make the lowest modes too soft."]}, "run_times": {"this_property": ["Our DFT code, r²SCAN single point, 25 runs: from 9 s (8 atoms, 128 k-points) to 33 s (16 atoms, 64 k-points) on 4 vCPUs (AMD EPYC), summing to 8.9 min.", "Our DFT code, r²SCAN single point, 26 runs: from 14 s (32 atoms, 32 k-points) to 32 s (64 atoms, 16 k-points) on 16 vCPUs (AMD EPYC), summing to 8.2 min.", "Our DFT code, r²SCAN DFPT permittivity and Born charges with their ground state (8 atoms, 64 k-points, further k-points of its own for the field's response): 19 s on 4 vCPUs (AMD EPYC).", "phonopy, phonon spectrum and thermal properties from given force constants (8 atoms): 2 s on 4 vCPUs (AMD EPYC).", "phonopy, phonon density of states from given force constants (8 atoms): 2 s on 4 vCPUs (AMD EPYC).", "phonopy, phonon dispersion from given force constants (8 atoms): 2 s on 4 vCPUs (AMD EPYC).", "Together these used 2.8 vCPU-hours."]}}